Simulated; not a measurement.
{"formula": "Sn4Te3S", "space_group": "R-3m", "property": "relaxed structure and formation energy", "method": {"name": "r²SCAN+rVV10", "program": "our DFT code"}, "notes": ["A learned potential took the relaxation's first steps, and DFT finished it. No distortion of lower symmetry was looked for, except any that an order of spins or orbitals brings, so the crystal may be unstable against one.", "The values with spin–orbit coupling rest on a further run, with no atom moved. All the others leave it out. In our tests on six compounds, our DFT code and VASP differed by 0.01 eV per atom on average in the coupling's effect on the formation energy.", "The hull is built from a list of measured and predicted phases of these elements, in the same method. Most of those were relaxed by a learned potential and then loosely by DFT, which in a few left the potential's cell as it was.", "A label such as Sn1 counts that element's sites, in the structure's order.", "The formation energy is relative to grey Sn, trigonal Te and orthorhombic S₈.", "Our list of phases has no other structure of this formula, so none was compared.", "Its two gaps alone don't show whether spin–orbit coupling has inverted the bands."], "caution": "Some of these results are doubtful; see the notes after them.", "values": {"formation_energy_eV_per_atom": -0.305, "energy_above_hull_meV_per_atom": 38, "cohesive_energy_eV_per_atom": 3.36, "band_gap_eV": 0.0, "states_at_fermi_level_per_eV_per_atom": 0.005, "unenhanced_sommerfeld_coefficient_mJ_per_K2_per_mol_of_atoms": 0.011, "density_g_per_cm3": 6.24, "volume_Å3_per_atom": 29.6, "magnetic_order": "none", "formation_energy_with_spin_orbit_eV_per_atom": -0.293, "band_gap_with_spin_orbit_eV": 0.08, "dimensions_of_bonding": 3, "is_polar": false, "nearest_neighbours_Å": {"Sn–S": 2.94, "Sn–Te": 3.15}, "neighbours": {"Sn1": "3 S at 2.94 Å and 3 Te at 3.15 Å [SnS₃Te₃ octahedron, angles 87 to 97°]", "Sn2": "6 Te at 3.15 Å [SnTe₆ octahedron]", "Te1": "6 Sn at 3.15 Å", "Te2": "6 Sn at 3.15 Å", "S": "6 Sn at 2.94 Å"}, "shortest_distances_of_other_pairs_Å": {"Sn–Sn": 3.91}, "lowest_mixture_of_other_formulas": [{"formula": "SnTe", "space_group": "Fm-3m", "share_of_atoms": 0.75, "formation_energy_eV_per_atom": -0.283, "structure_is_from": "the Materials Project"}, {"formula": "SnS", "space_group": "Pnma", "share_of_atoms": 0.25, "formation_energy_eV_per_atom": -0.522, "structure_is_from": "the Materials Project"}], "energy_above_that_mixture_meV_per_atom": 38}, "structure": {"cell": {"a": 4.385, "c": 42.671}, "sites": [["Sn", "6c", 0, 0, 0.1317], ["Sn", "6c", 0, 0, 0.3772], ["Te", "3a", 0, 0, 0], ["Te", "6c", 0, 0, 0.2455], ["S", "3b", 0, 0, 0.5]], "relaxed_in": "r²SCAN+rVV10", "before_relaxation": {"source": "a calculated one from the Alexandria database", "space_group": "R-3m", "cell": {"a": 4.426, "c": 43.251}, "sites": [["Sn", "6c", 0, 0, 0.1317], ["Sn", "6c", 0, 0, 0.3771], ["Te", "3a", 0, 0, 0], ["Te", "6c", 0, 0, 0.2457], ["S", "3b", 0, 0, 0.5]]}}, "notes_on_the_results": {"notes": ["The states at the Fermi level are averaged over about 0.1 eV. The mesh of k-points doesn't resolve so few, so they and the Sommerfeld coefficient are only rough.", "Through its 3 Te and 3 S, Sn1 shares edges with 12 Sn, and corners with 6 Sn (Sn–S/Te–Sn 180°). Through its 6 Te, Sn2 shares edges with 12 Sn, and corners with 6 Sn (Sn–Te–Sn 180°).", "The relaxed crystal is itself among the listed phases, one from Alexandria.", "No moments survive from a start with parallel spins.", "It has no gap, as the valence and conduction bands overlap, by at least 0.08 eV.", "Its bands, in r²SCAN+rVV10, touch or overlap only slightly, and that functional can close a real gap."], "on_the_method": {"known_error": "On compounds with a large volume per atom in our tests, it missed measured formation enthalpies by 0.06 eV per atom and volumes by 1.7% on average. Its competing phases and elements may have used any of our builds. Put on one zero, their energies agreed within 0.13 meV per atom in nine of ten, but about one magnetic run in fifty ended in another state."}}, "run_times": {"relaxation_and_ground_state": ["The learned potential PET-MAD, first guess at the structure, which DFT may not use (8 atoms): 12 s on 4 vCPUs (Intel Xeon).", "Our DFT code, r²SCAN+rVV10 single point, 3 runs (8 atoms): from 11 s (128 k-points, light settings) to 24 s (49 k-points, spin-polarised) on 4 vCPUs (Intel Xeon), summing to 52 s.", "Our DFT code, r²SCAN+rVV10 relaxation, 2 runs (8 atoms): 8 s (432 k-points, 4 steps) and 9 s (169 k-points, 6 steps) on 16 vCPUs.", "Our DFT code, r²SCAN+rVV10 single point with band energies, 2 runs (8 atoms, 196 k-points): 6 s (bands at 111 k-points) and 8 s (bands at 338 k-points) on 16 vCPUs (AMD EPYC).", "Our DFT code, r²SCAN+rVV10 single point with band energies, 2 runs (8 atoms, 196 k-points): 11 s (bands at 15 k-points) and 18 s (bands at 8 k-points) on 4 vCPUs (Intel Xeon).", "Our DFT code, r²SCAN+rVV10 single point with density of states (8 atoms, 100 k-points, 800-point k-mesh for the density of states): 10 s on 16 vCPUs (Intel Xeon).", "Our DFT code, r²SCAN+rVV10+SOC single point with density of states (8 atoms, 100 k-points, 800-point k-mesh for the density of states): 90 s on 16 vCPUs (Intel Xeon).", "Our DFT code, r²SCAN+rVV10+SOC single point with band energies, 2 runs (8 atoms, 100 k-points): 10 s (bands at 11 k-points) and 10 s (with a search for the band edges over many further k-points) on 16 vCPUs (AMD EPYC).", "Together these used 46 vCPU-minutes."]}}